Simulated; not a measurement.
{"formula": "CsLaZnTe3", "space_group": "Cmcm", "property": "electric field gradients and quadrupole couplings", "method": {"name": "r²SCAN+rVV10", "program": "dft", "known_error": "In our tests on 74 crystals, 83 quadrupole couplings of various elements lay typically 10% from the measured ones, and within 25% four times in five, though small ones can be far off."}, "notes": ["The gradients are for atoms at rest. Vzz is the tensor's principal value of largest size. A coupling is the size of eQVzz/h, for the isotope's tabulated quadrupole moment Q (Stone, IAEA, INDC(NDS)-0833, 2021). A site's number counts its element's sites in the structure's order.", "Spin–orbit coupling is left out, which can move the gradients at and beside Te. In our tests it moved some heavy elements' by next to nothing, and Bi's in Bi₂Se₃ by over half.", "The remaining notes are on the crystal's structure and ground state.", "The gap in r²SCAN+rVV10 is typically 20 to 30% too narrow, by our tests.", "With spin–orbit coupling a gap in r²SCAN+rVV10 is usually too narrow, so it needn't be nearer the real one than the gap without."], "caution": "Some of these results are doubtful; see the notes after them.", "values": {"sites": {"Cs": {"Vzz_1e21_V_per_m2": 1.77, "asymmetry": 0.89, "isotope": "133Cs", "quadrupole_coupling_size_MHz": 0.147, "highest_NQR_line_MHz": 0.029}, "La": {"Vzz_1e21_V_per_m2": 3.47, "asymmetry": 0.09, "Vzz_axis": "towards a neighbouring Te", "isotope": "139La", "quadrupole_coupling_size_MHz": 17.3, "highest_NQR_line_MHz": 3.7}, "Zn": {"Vzz_1e21_V_per_m2": -3.46, "asymmetry": 0.32, "isotope": "67Zn", "quadrupole_coupling_size_MHz": 10.2, "highest_NQR_line_MHz": 3.0}, "Te1": {"Vzz_1e21_V_per_m2": 21.2, "asymmetry": 0.78}, "Te2": {"Vzz_1e21_V_per_m2": 27.3, "asymmetry": 0.09}}}, "structure": {"cell": {"a": 4.548, "b": 16.606, "c": 12.138}, "sites": [["Cs", "4c", 0, 0.2582, 0.25], ["La", "4a", 0, 0, 0], ["Zn", "4c", 0, 0.5414, 0.25], ["Te", "4c", 0, 0.9426, 0.25], ["Te", "8f", 0, 0.3723, 0.5671]], "relaxed_in": "r²SCAN+rVV10", "starting_structure": "a measured one from the Crystallography Open Database"}, "ground_state": {"method": "r²SCAN+rVV10", "program": "dft", "energy_above_hull_meV_per_atom": 0, "magnetic_order": "none"}, "notes_on_the_results": {"notes": ["Among the atoms of La, Vzz lies along 2 different directions.", "Where the asymmetry is near 1, Vzz's sign and axis say little."]}, "run_times": {"this_property": ["r²SCAN+rVV10 single point with electric field gradients (12 atoms, 96 k-points): 31 s on 4 vCPUs (AMD EPYC)."]}}